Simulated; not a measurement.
{"formula": "SrY2Pt9", "space_group": "R-3m", "property": "electric field gradients and quadrupole couplings", "method": {"name": "r²SCAN", "program": "dft", "known_error": "These runs use's own PAW data, which differ from the ground state's."}, "notes": ["The gradients are for atoms at rest. Vzz is the tensor's principal value of largest size. A coupling is the size of eQVzz/h, for the isotope's tabulated quadrupole moment Q (Stone, IAEA, INDC(NDS)-0833, 2021). A site's number counts its element's sites in the structure's order.", "Spin–orbit coupling is left out, which can move the gradients at and beside Pt. In our tests it moved some heavy elements' by next to nothing, and Bi's in Bi₂Se₃ by over half."], "caution": "Some of these results are doubtful; see the notes after them.", "structure": {"cell": {"a": 5.426, "c": 26.317}, "sites": [["Sr", "3a", 0, 0, 0], ["Y", "6c", 0, 0, 0.14], ["Pt", "3b", 0, 0, 0.5], ["Pt", "6c", 0, 0, 0.3324], ["Pt", "18h", 0.1642, 0.8358, 0.2476]], "relaxed_in": "r²SCAN", "starting_structure": "a calculated one from the Alexandria database"}, "values": {"sites": {"Sr": {"Vzz_1e21_V_per_m2": 8.7, "asymmetry": 0.0, "isotope": "87Sr", "quadrupole_coupling_size_MHz": 64.2, "highest_NQR_line_MHz": 10.7}, "Y": {"Vzz_1e21_V_per_m2": 1.85, "asymmetry": 0.0}, "Pt1": {"Vzz_1e21_V_per_m2": -20.9, "asymmetry": 0.0, "Vzz_axis": "along c"}, "Pt2": {"Vzz_1e21_V_per_m2": -13.1, "asymmetry": 0.0, "Vzz_axis": "along c"}, "Pt3": {"Vzz_1e21_V_per_m2": -21.4, "asymmetry": 0.67, "Vzz_axis": "at 41° to its shortest bond (to Pt)"}}}, "ground_state": {"method": "r²SCAN", "program": "dft", "energy_above_hull_meV_per_atom": 33, "magnetic_order": "none"}, "notes_on_the_results": {"notes": ["By Löwdin's projections in the DFT code, Pt1's d orbitals hold 8.93 electrons, and dxy + dx²−y² − (dxz + dyz)/2 − dz² is +0.17, with z along the axis of Vzz; Pt2's d orbitals hold 9.08 electrons, and dxy + dx²−y² − (dxz + dyz)/2 − dz² is +0.22, with z along the axis of Vzz; Pt3's d orbitals hold 8.96 electrons, and dxy + dx²−y² − (dxz + dyz)/2 − dz² is +0.12, with z along the axis of Vzz. These counts move charge from anions to cations, so they compare only between sites with like neighbours, and to about 0.03 electron. A positive imbalance makes Vzz more positive, but uneven p orbitals, which aren't counted, often outweigh it.", "The gradient at Pt1, Pt2 and Pt3 is what is left of large parts that cancel.", "At Sr and Y, a coarser mesh of k-points may change the gradient by up to a quarter, or by 0.04 × 10²¹ V/m² where it is small.", "We haven't compared a gradient at Pt1, Pt2 and Pt3 with measurement, so the known error doesn't cover it."]}, "run_times": {"this_property": ["r²SCAN single point with electric field gradients (12 atoms, 864 k-points): 59 s on 4 vCPUs (Intel Xeon).", "r²SCAN single point with electric field gradients on a coarser k-mesh as a check (12 atoms, 500 k-points): 47 s on 4 vCPUs (Intel Xeon).", "r²SCAN single point (12 atoms, 500 k-points): 59 s on 4 vCPUs (Intel Xeon).", "Together these used 11 vCPU-minutes."]}}